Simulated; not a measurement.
{"formula": "Tl3PaSn2S6", "space_group": "C2/m", "property": "Mössbauer parameters", "of": {"nucleus": "119Sn"}, "method": {"name": "r²SCAN+rVV10", "program": "dft", "known_error": "In our tests its isomer shifts missed 27 measured ones by 0.12 mm/s on average, and its splittings were typically a quarter off, and too large for tin(II)."}, "notes": ["The parameters are for atoms at rest. Velocities are for the γ ray of 23.87 keV. The splitting has the sign of eQVzz, for the excited level's tabulated quadrupole moment Q of −132 mb (Stone, IAEA, INDC(NDS)-0833, 2021).", "The isomer shift is against CaSnO₃ or SnO₂, from the density at the nucleus by a straight line that is fitted to the measured shifts of 27 sites. How well it ranks similar crystals hasn't been tested.", "Spin–orbit coupling is left out, which can move the gradients at and beside Tl, Pa and Sn. In our tests it moved some heavy elements' by next to nothing, and Bi's in Bi₂Se₃ by over half.", "The remaining notes are on the crystal's structure and ground state.", "Few compounds of Pa have been made, so a missing competing phase is likelier than usual.", "The gap in r²SCAN+rVV10 is typically 20 to 30% too narrow, by our tests.", "With spin–orbit coupling a gap in r²SCAN+rVV10 is usually too narrow, so it needn't be nearer the real one than the gap without."], "structure": {"cell": {"a": 7.205, "b": 12.347, "c": 7.585, "beta": 107.84}, "sites": [["Tl", "2a", 0, 0, 0], ["Tl", "4g", 0, 0.3284, 0], ["Pa", "2d", 0, 0.5, 0.5], ["Sn", "4h", 0, 0.1672, 0.5], ["S", "4i", 0.2635, 0, 0.7109], ["S", "8j", 0.2201, 0.3446, 0.7]], "relaxed_in": "r²SCAN+rVV10", "starting_structure": "a calculated one from the Alexandria database"}, "values": {"sites": {"Sn": {"isomer_shift_mm_per_s": 3.91, "quadrupole_splitting_mm_per_s": 0.05, "Vzz_1e21_V_per_m2": -0.55, "asymmetry": 0.02, "Vzz_axis": "at 74° to its shortest bond (to S)"}}}, "ground_state": {"method": "r²SCAN+rVV10", "program": "dft", "energy_above_hull_meV_per_atom": 0, "magnetic_order": "none"}, "notes_on_the_results": {"notes": ["By Löwdin's projections, Sn's valence shell holds 1.90 s and 1.56 p electrons, of which the p orbital along the axis of Vzz holds 0.52 electrons, and the two across it 0.52 each on average. These counts move charge from anions to cations, so they compare only between sites with like neighbours, and to about 0.03 electron. In our tests an imbalance of under 0.2 electron followed the gradient poorly. In a few test crystals an s electron was worth about +3.6 mm/s of shift, and a p electron −0.4."]}, "run_times": {"this_property": ["r²SCAN+rVV10 single point with electric field gradients (12 atoms, 135 k-points): 18 s on 16 vCPUs (Intel Xeon).", "r²SCAN+rVV10 single point (12 atoms, 135 k-points): 20 s on 16 vCPUs (Intel Xeon).", "Together these used 10 vCPU-minutes."]}}